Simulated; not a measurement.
{"formula": "Sm2TiO5", "space_group": "Pnma", "property": "lattice thermal conductivity", "of": {"temperature_K": 600}, "method": {"name": "the phonons' Boltzmann equation with three-phonon, four-phonon and isotope scattering, and wave-like tunnelling between branches, on forces from r²SCAN", "program": "Our DFT code, phono3py 4.13 and FourPhonon 1.3, with our own scripts for the force constants", "known_error": "In our test of r²SCAN near 300 K on 7 crystals with such strongly damped phonons, it was typically a factor of 1.4 from the measured value, and mostly too low."}, "notes": ["The crystal is taken as perfectly ordered, and any mixing of its elements on one kind of site, as in a solid solution, would usually lower the conductivity, and greatly if their masses differ widely.", "The conductivity is a mean over directions, for the perfect lattice as it is at 0 K, whether or not that survives to this temperature.", "The force constants were fitted to the forces in 46 randomly displaced supercells, with Born charges found by perturbation theory in our DFT code with r²SCAN.", "The strongest bonds set the cubic forces' share, which says little of a loosely held atom.", "The carriers' medians are weighted by the heat that each mode carries, and that of the free path needn't be the product of the other two. These medians follow whichever modes still carry the heat, so more scattering can raise them.", "Branches are counted from the lowest at each wavevector.", "The phonons' mesh has 165 wavevectors, and a listed mode's share of the heat is that of all its equivalent wavevectors together. The modes nearest Γ also stand for the longer waves that the mesh misses, so their shares, and those of the lowest frequencies, depend on the mesh.", "Tunnelling between branches is in the conductivity, and is left out of the shares of the heat and of the medians.", "The 4f levels of Sm, which scatter phonons and hold heat in a real crystal, are left out.", "An element's sites are numbered in the order in which the structure lists them.", "Wavevectors q are in the reciprocal axes of the conventional cell.", "Our tests of these vibrations against measurement had no crystal with a partly filled 4f shell in the core.", "The remaining notes are on the crystal's structure and ground state.", "Sm is calculated as trivalent, with its 4f electrons held in the core, so their moment and levels are left out. Its PAW file is pslibrary's, regenerated with an added f projector that was set by agreement with VASP.", "Sm's empty 4f level may really lie below the conduction band, and narrow the gap.", "The gap in r²SCAN is usually too narrow, unless a real 4f level lies inside it."], "caution": "Some of these results are doubtful; see the notes after them.", "values": {"conductivity_W_per_m_K": 3.6, "conductivity_by_axis_W_per_m_K": {"a": 2.8, "b": 5.0, "c": 3.0}, "isotopically_pure_conductivity_W_per_m_K": 3.6, "conductivity_in_100_nm_grains_W_per_m_K": 2.6, "conductivity_by_axis_within_one_100_nm_grain_W_per_m_K": {"a": 2.0, "b": 3.8, "c": 2.1}, "frequency_below_which_heat_is_carried_in_100_nm_grains_cm-1": {"50%": 65, "90%": 291}, "percent_of_heat_by_the_lowest_three_branches_in_100_nm_grains": 55, "lattice_thermal_diffusivity_mm2_per_s": 1.3, "isochoric_heat_capacity_MJ_per_m3_K": 2.71, "heat_carriers": {"median_free_path_nm": 32, "median_speed_km_per_s": 3.0, "median_lifetime_ps": 9.7, "percent_of_heat_capacity_that_carries_half_the_heat": 0.46}, "frequency_below_which_heat_is_carried_cm-1": {"50%": 49, "90%": 185}, "percent_of_heat_by_frequency_cm-1": {"0 to 50": 51, "50 to 100": 31, "100 to 150": 7, "150 to 200": 3, "200 to 250": 1, "250 to 300": 1, "300 to 350": 1, "350 to 400": 1, "over 400": 5}, "percent_of_heat_by_branch": {"1": 21, "2": 32, "3": 15, "4": 4, "5": 3, "6": 1, "7 to 96": 23}, "modes_that_carry_the_most_heat": [{"branch": 2, "at": "q = (0, 1/11, 0)", "equivalent_wavevectors": 2, "frequency_cm-1": 31, "speed_km_per_s": 3.7, "lifetime_ps": 66, "percent_of_heat": 6.2}, {"branch": 2, "at": "q = (0, 0, 1/3)", "equivalent_wavevectors": 2, "frequency_cm-1": 36, "speed_km_per_s": 3.4, "lifetime_ps": 53, "percent_of_heat": 5.7}, {"branch": 3, "at": "q = (1/5, 0, 0)", "equivalent_wavevectors": 2, "frequency_cm-1": 35, "speed_km_per_s": 5.4, "lifetime_ps": 34, "percent_of_heat": 4.9}, {"branch": 2, "at": "q = (1/5, 1/11, 0)", "equivalent_wavevectors": 4, "frequency_cm-1": 36, "speed_km_per_s": 3.4, "lifetime_ps": 28, "percent_of_heat": 3.6}, {"branch": 2, "at": "q = (1/5, 0, 1/3)", "equivalent_wavevectors": 4, "frequency_cm-1": 41, "speed_km_per_s": 3.2, "lifetime_ps": 24, "percent_of_heat": 3.5}, {"branch": 3, "at": "q = (0, 1/11, 0)", "equivalent_wavevectors": 2, "frequency_cm-1": 49, "speed_km_per_s": 5.8, "lifetime_ps": 14, "percent_of_heat": 3.3}, {"branch": 1, "at": "q = (1/5, 1/11, 0)", "equivalent_wavevectors": 4, "frequency_cm-1": 33, "speed_km_per_s": 3.0, "lifetime_ps": 29, "percent_of_heat": 3.0}, {"branch": 3, "at": "q = (1/5, 1/11, 0)", "equivalent_wavevectors": 4, "frequency_cm-1": 60, "speed_km_per_s": 5.4, "lifetime_ps": 7.7, "percent_of_heat": 2.5}], "heat_capacity_weighted_anharmonic_linewidth_percent_of_frequency": 4.8, "cubic_forces_at_classical_thermal_displacements_percent_of_harmonic": 20, "four_phonon_percent_of_heat_carrying_phonons_scattering": 7, "tunnelling_percent_of_conductivity": 20}, "structure": {"cell": {"a": 10.581, "b": 3.78, "c": 11.397}, "sites": [["Sm", "4c", 0.1096, 0.25, 0.2215], ["Sm", "4c", 0.1375, 0.25, 0.5557], ["Ti", "4c", 0.1789, 0.25, 0.8778], ["O", "4c", 0.0156, 0.25, 0.8434], ["O", "4c", 0.2232, 0.25, 0.0384], ["O", "4c", 0.2621, 0.25, 0.7298], ["O", "4c", 0.2646, 0.25, 0.3805], ["O", "4c", 0.4921, 0.25, 0.1044]], "relaxed_in": "r²SCAN", "starting_structure": "a calculated one from the Materials Project"}, "ground_state": {"method": "r²SCAN", "program": "our DFT code", "energy_above_hull_meV_per_atom": 0, "magnetic_order_without_4f_moments": "none"}, "notes_on_the_results": {"notes": ["The conductivity would be 6% higher without four-phonon scattering, and unchanged in the relaxation-time approximation.", "Our own correction for the longest sound waves, which phono3py's mesh samples poorly, gives 16% of the conductivity.", "The grains' walls are taken to scatter every phonon. The conductivity in grains includes 0.70 W/(m K) of tunnelling, which was calculated again with the walls' scattering added to the modes' widths. The values by axis within one grain include tunnelling.", "Tunnelling isn't calculated again for the mean values without four-phonon scattering and with one isotope of each element, but is held at 0.70 W/(m K).", "By the fitted force constants, the lowest optical mode at Γ is 71 cm⁻¹, with 71% of its kinetic energy on Sm (38% on Sm1 and 32% on Sm2) and 22% on O (15% on O1); and the lowest mode of the waves that double the cell, at q = (1/2, 0, 0), is 45 cm⁻¹, moving the atoms mostly along c, with 70% of its kinetic energy on Sm (37% on Sm1 and 32% on Sm2), 19% on O and 12% on Ti. A mode can be low because its atoms are heavy, so these shares needn't show which atom is held most loosely.", "At 600 K its phonons are strongly damped. Heat then also shifts their frequencies, which is left out, and can change the value by a third or more.", "A separate calculation of its harmonic spectrum, by frozen waves, found no imaginary mode at its own wavevectors.", "The remaining notes are on the crystal's structure and ground state.", "Learned potentials relaxed some other structures of this formula and put them higher, and DFT didn't calculate them, so one may still be lower."]}, "run_times": {"this_property": ["Drawing of randomly displaced supercells: 3 s on 4 vCPUs (Intel Xeon).", "Our DFT code, r²SCAN single point, 50 runs: from 13 s (160 atoms, 1 k-point) to 72 s (160 atoms, 2×2×2 k-mesh) on 16 vCPUs, summing to 21 min.", "Our DFT code, r²SCAN DFPT permittivity and Born charges with their ground state (32 atoms, 20 k-points, 80-point k-mesh for the field's response in a reduced basis): 4.4 min on 16 vCPUs (AMD EPYC).", "phono3py and FourPhonon, phonon Boltzmann transport with three-phonon scattering and randomly sampled four-phonon processes, after a fit of force constants to given forces (32 atoms, 165 three-phonon q-points): 11 min on 16 vCPUs (AMD EPYC).", "Together these used 9.8 vCPU-hours."]}}